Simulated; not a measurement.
{"formula": "BaLaZn2Ge2", "space_group": "P-3m1", "property": "surface energy and work function", "of": {"face": "(1 0 -1 1)", "terminations": ["La, with Zn at 0.38 Å beneath it as cut", "Zn, with Ge at 1.13 Å beneath it as cut"]}, "method": {"name": "r²SCAN on a slab", "program": "dft", "known_error": "In our r²SCAN tests, work functions were 0.2 eV too low on average and up to 0.7 (37 faces of 16 crystals), and five elements' mean surface energies within 21% of measurement; compounds' are untested."}, "notes": ["The surface stress is rough: in our test on one face of a metal, it went from 0.8 to 1.9 N/m with the mesh and the thickness.", "The cut breaks 9.2 Ba–Zn (3.60 Å), 6.9 La–Ge (3.30 Å), 6.9 La–Zn (3.25 Å), 4.6 Ba–Ba (4.33 Å), 4.6 Ba–Ge (3.55 Å) and 4.6 Zn–Ge (2.50 Å) bonds per nm², for the two new faces together.", "The slab's two sides differ, so its energy and stress are their means, and any pair of numbers is in the order of the terminations.", "The slab is bare and stoichiometric. A learned potential (PET-OMat) chose its cut and starting positions, from which r²SCAN relaxed it, with its middle held. A reconstruction may have been missed, and no other thickness was tried."], "caution": "Some of these results are doubtful; see the notes after them.", "structure": {"cell": {"a": 4.331, "c": 9.343}, "sites": [["Ba", "1a", 0, 0, 0], ["La", "1b", 0, 0, 0.5], ["Zn", "2d", "1/3", "2/3", 0.2772], ["Ge", "2d", "1/3", "2/3", 0.7309]], "relaxed_in": "r²SCAN", "starting_structure": "a calculated one from the Alexandria database", "slab": {"atoms": 24, "thickness_A": 13.9, "surface_cell": {"a": 4.33, "b": 10.3, "gamma": 77.9}}}, "values": {"mean_surface_energy_J_per_m2": 0.95, "work_function_eV": [2.51, 3.17], "mean_tensile_surface_stress_averaged_over_directions_N_per_m": 0.5, "outer_atoms_move_out_from_slab_middle_A": [{"La": -0.22}, {"Zn": -0.31}]}, "ground_state": {"method": "r²SCAN", "program": "dft", "energy_above_hull_meV_per_atom": 5, "magnetic_order": "none"}, "notes_on_the_results": {"notes": ["Those differ slightly, which adds to the error of any difference between the runs, and can by itself fail a check.", "Another cut of this face gives 0.95 J/m²."]}, "run_times": {"this_property": ["The learned potential PET-OMat, first guess at the structure, which DFT may not use (6 atoms): 9 s on 4 vCPUs (AMD EPYC).", "The learned potential PET-OMat, screening and relaxations of candidate slabs, 3 runs (at most 112 atoms): from 40 s (1 face) to 3.5 min (13 faces) on 16 vCPUs (AMD EPYC), summing to 5.4 min.", "r²SCAN relaxation in a fixed cell, 6 runs (cell with vacuum): from 25 s (12 atoms, 81 k-points, 7 steps) to 2.6 min (24 atoms, 36 k-points, 6 steps) on 16 vCPUs, summing to 5.8 min.", "r²SCAN single point, 4 runs: from 18 s (6 atoms, 1,183 k-points) to 74 s (6 atoms, 1,482 k-points) on 4 vCPUs (Intel Xeon), summing to 3.5 min.", "r²SCAN single point, 7 runs: from 16 s (12 atoms, 728 k-points) to 1.9 min (24 atoms, 78 k-points, cell with vacuum) on 16 vCPUs, summing to 6.1 min.", "r²SCAN single point (24 atoms, 104 k-points, cell with vacuum): 55 s on 16 vCPUs (AMD EPYC).", "Together these used 5.1 vCPU-hours.", "These runs were for 6 cuts of its faces together."]}}